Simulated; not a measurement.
{"formula": "MnVF5·2H2O", "space_group": "Imma", "property": "lattice thermal conductivity", "of": {"temperature_K": 300}, "method": {"name": "the phonons' Boltzmann equation with three-phonon, four-phonon and isotope scattering but none by spins, and wave-like tunnelling between branches, on forces from r²SCAN+U", "program": "The DFT code, phono3py 4.13 and FourPhonon 1.3, with our own scripts for the force constants", "known_error": "In our tests near 300 K, some in PBEsol, crystals that were too anharmonic for this method or had imaginary modes came out at 0.3 to 4 times the measured value."}, "notes": ["The crystal is taken as perfectly ordered, and any mixing of its elements on one kind of site, as in a solid solution, would usually lower the conductivity, and greatly if their masses differ widely.", "An element's sites are numbered in the order in which the structure lists them.", "Wavevectors q are in the reciprocal axes of the conventional cell. After ≡ comes the shortest equivalent one.", "The remaining notes are on the crystal's structure and ground state.", "In our tests on five chlorides and bromides, the gap in r²SCAN with a U was up to 1.5 eV too narrow. We have tested no fluoride, whose gap may be several eV too narrow.", "r²SCAN+U can choose the wrong magnetic order, or give one to a crystal that really has none."], "caution": "Some of these results are doubtful; see the notes after them.", "structure": {"cell": {"a": 7.666, "b": 10.916, "c": 6.574}, "sites": [["Mn", "4a", 0, 0, 0], ["V", "4c", 0.25, 0.25, 0.25], ["O", "8h", 0, 0.0695, 0.6946], ["H", "16j", 0.1011, 0.0917, 0.6135], ["F", "4e", 0, 0.25, 0.3292], ["F", "16j", 0.2103, 0.1248, 0.0497]], "relaxed_in": "r²SCAN+U (U = 1.7 eV on Mn and 1 eV on V)", "starting_structure": "a calculated one from the Materials Project"}, "values": {"conductivity_W_per_m_K": null}, "ground_state": {"method": "r²SCAN+U", "program": "dft", "energy_above_hull_meV_per_atom": 0, "magnetic_order": "antiferromagnetic", "kind_of_order_is_decided_in_this_method": false}, "notes_on_the_results": {"notes": ["The conductivity isn't settled, since the calculation gives its phonons a mean width of 56.9% of their frequencies, counting none as over 100%, which is too wide for the method, whose limit is 8%. That width may be the method's error, since the crystal has stiff bonds, with phonons up to 3687 cm⁻¹, and where such bonds swing, as in a molecular ion, this method can overstate four-phonon scattering. Without four-phonon scattering, whose calculated rates are unsure once they are so high, the mean width would be 4.8%. The fitted force constants give no imaginary phonon.", "The solution itself came to 1.46 W/(m K), as a mean over directions. That and the figures below may be far off, and count as no values. In our tests, crystals that were too anharmonic mostly came out at 0.4 to 0.9 times their measured conductivities, but CuI at 4 times. The force constants were fitted to the forces in 54 randomly displaced supercells, with Born charges found by perturbation theory with PBEsol+U, on the crystal as relaxed in that, with a U of 3.9 eV on Mn and 2.4 eV on V.", "By direction, the solution came to 2.14 W/(m K) along a, 0.92 along b and 1.33 along c.", "The forces are those of the antiferromagnetic state that was calculated, at 0 K. Its spins or orbitals then have less symmetry than the crystal, so the fit averages the force constants over their domains, and misses the harmonic forces by 0.7%. Heat that the spins carry is left out, and so is their scattering of phonons. That scattering would lower the lattice's part, above all where the spins are disordered. In our test at 300 K, MnF₂, MnO and MnTe, and NiO and Fe₂O₃ with a U, came out at 0.7 to 1.4 times their measured conductivities, but Cr₂O₃ at 3.4 times.", "The heat capacity is 2.68 MJ/(m³ K). In displacements as large as classical thermal motion's, the cubic forces are 22% of the harmonic ones. The strongest bonds set that figure, which says little of a loosely held atom. Over all the modes, most of which carry little heat, the phonons' widths are on average 56.9% of their frequencies, and would be 4.8% without four-phonon scattering. Four-phonon collisions make 67% of the scattering of those that carry the heat.", "Half of the heat is carried by phonons below 39 cm⁻¹, and nine tenths below 176, in a spectrum that reaches 3687 and whose widest gap runs from 1684 to 3587. Half is carried by free paths of over 6.5 nm, in modes that hold 0.23% of the heat capacity. Half is carried by phonons that are faster than 2.8 km/s, and half by those that live longer than 2.3 ps. These medians follow whichever modes still carry the heat, so more scattering can raise them. Those figures are of the mean over directions. In the worst one, half of the heat is carried by modes that hold 0.07% of the heat capacity, and the carriers' velocities have a median component that way of 2.7 km/s, and their lifetimes a median of 3.9 ps. In the best, those are 0.21%, 2.1 km/s and 0.77 ps.", "By frequency, 61% of the heat is carried below 50 cm⁻¹, and from there, in steps of 25 cm⁻¹, the shares are 14, 4, 4, 4, 4, 3, 1 and 1%, with 5% above 250. By branch, counted from the lowest at each wavevector, the first 6 carry 19, 45, 11, 1, 1 and 1%, and the other 72 together 22%.", "These are the 8 modes with the largest shares of the heat on this mesh of 210 wavevectors, each with its number of equivalent wavevectors, its frequency, speed and lifetime, and their joint share: branch 2 at q = (0, 1/3, 0), ×2, 34 cm⁻¹, 3.2 km/s, 9.4 ps, 12.7%; branch 2 at q = (0, 1/3, 1/7), ×4, 39 cm⁻¹, 3.0 km/s, 3.9 ps, 6.9%; branch 2 at q = (1/5, 1/3, 0), ×4, 40 cm⁻¹, 2.6 km/s, 3.9 ps, 5.2%; branch 2 at q = (1/5, 1/3, 1/7), ×8, 46 cm⁻¹, 2.5 km/s, 2.1 ps, 4.5%; branch 3 at q = (0, 0, 1/7), ×2, 35 cm⁻¹, 4.5 km/s, 2.7 ps, 4.4%; branch 1 at q = (0, 1/3, 0), ×2, 31 cm⁻¹, 2.8 km/s, 4.5 ps, 4.3%; branch 1 at q = (1/5, 0, 1/7), ×4, 34 cm⁻¹, 2.8 km/s, 3.0 ps, 4.0%; branch 2 at q = (1/5, 0, 0), ×2, 28 cm⁻¹, 3.0 km/s, 3.7 ps, 3.6%. The modes nearest Γ also stand for the longer waves that the mesh misses, so their shares, and those of the lowest frequencies, depend on the mesh. The four-phonon rates are sampled at random, so the lifetime and share of a mode that is scattered mostly that way can be far off.", "It would be 89% higher without four-phonon scattering, the same with one isotope of each element, and the same by relaxation times. Tunnelling between modes gives 83% of it, or 1.2 W/(m K), which is left out of the shares of the heat above. Our own correction for the longest sound waves, which phono3py's mesh samples poorly, gives 4% of the conductivity. In grains of 100 nm, whose walls scatter every phonon, it is 1.44 W/(m K), or 99% as much. That includes 1.2 W/(m K) of tunnelling, which was calculated again with the walls' scattering added to the modes' widths. Of the heat in those grains, tunnelling aside, half is carried below 40 cm⁻¹ and nine tenths below 186, and the lowest three branches carry 72%. With tunnelling, the conductivity within such a grain is 2.12 W/(m K) along a, 0.87 along b and 1.31 along c. Tunnelling isn't calculated again for the mean values without four-phonon scattering and with one isotope of each element, but is held at 1.2 W/(m K).", "By the fitted force constants, the lowest optical mode at Γ is 75 cm⁻¹, moving the atoms mostly along b, with 79% of its kinetic energy on O; and the lowest mode of the waves that double the cell, at the zone-boundary point q = (0, 0, 1) ≡ (0, 1, 0), is 42 cm⁻¹, with 56% of its kinetic energy on F (56% on F2), 21% on Mn and 20% on O. A mode can be low because its atoms are heavy, so these shares needn't show which atom is held most loosely.", "At 300 K its phonons are strongly damped. Heat then also shifts their frequencies, which is left out, and can change the value by a third or more. The widths and the four-phonon share may be too high, and the conductivity too low, since the crystal has stiff bonds, with phonons up to 3687 cm⁻¹, and where such bonds swing, as in a molecular ion, this method can overstate four-phonon scattering. Hydrogen's zero-point motion is large, and its effect on the force constants is left out. In our test, r²SCAN gave LiH 1.5 times its measured conductivity, and NaH 3 times a pressed pellet's.", "A separate calculation of its harmonic spectrum, by frozen waves, found no imaginary mode at its own wavevectors.", "The remaining notes are on the crystal's structure and ground state.", "The magnetic order is undecided, since the lowest states are too close to rank with confidence.", "The gap depends on the order: in r²SCAN+U and on the same k-points, another state, with a net moment of 5.0 μB per formula unit, has a gap that is 0.05 eV narrower."]}, "run_times": {"this_property": ["Drawing of randomly displaced supercells: 2 s on 4 vCPUs (AMD EPYC).", "r²SCAN+U single point, 58 runs (spin-polarised): from 31 s (78 atoms, 9 k-points) to 6.2 min (130 atoms, 2×2×2 k-mesh) on 16 vCPUs, summing to 2.1 h.", "PBEsol+U single point, 3 runs (26 atoms, spin-polarised): from 11 s (45 k-points) to 29 s (144 k-points) on 16 vCPUs (AMD EPYC), summing to 55 s.", "PBEsol+U search for the lowest filling of the orbitals (26 atoms, 16 k-points, spin-polarised, light settings): 85 s on 4 vCPUs (AMD EPYC).", "PBEsol+U relaxation (26 atoms, 45 k-points, spin-polarised, 6 steps): 22 s on 16 vCPUs (AMD EPYC).", "PBEsol+U single point with band energies, 2 runs (26 atoms, 144 k-points, spin-polarised): 32 s (bands at 102 k-points) and 35 s (bands at 132 k-points) on 16 vCPUs (AMD EPYC).", "PBEsol+U DFPT permittivity and Born charges with their ground state (26 atoms, 72 k-points, further k-points of its own for the field's response, spin-polarised): 3.4 min on 16 vCPUs (AMD EPYC).", "phono3py and FourPhonon, phonon Boltzmann transport with three-phonon scattering and randomly sampled four-phonon processes, after a fit of force constants to given forces (26 atoms, 210 three-phonon q-points): 4.7 min on 16 vCPUs (AMD EPYC).", "Together these used 37 vCPU-hours."]}}